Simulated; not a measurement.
{"formula": "Sb2OTe2", "space_group": "C2/m", "property": "refractive index and optical absorption", "method": {"name": "r²SCAN+rVV10 by independent particles, moved to HSE06's gap, without excitons, local fields, phonons or spin–orbit coupling", "program": "dft", "known_error": "In our tests on 54 crystals with direct gaps over 1.2 eV, it missed the refractive index measured below the gap by 3% on average, while Abbe numbers were about a quarter too high, and absorption near the edge was often only half the measured."}, "notes": ["Local fields would lower the index and the absorption most for light polarised perpendicular to its layers. In our tests on four layered semiconductors, that index less the one within the layers was 0.2 to 0.6 too high, so a large birefringence may be half the real one, and a small one many times too small or of the wrong sign. If p, d or f levels of Sb and Te form a band edge, spin–orbit coupling mixes them, which can brighten a weak or forbidden transition, though not one that parity forbids, and can shrink the spread between polarisations.", "Coordinates of k are in the reciprocal axes of the conventional cell.", "The remaining notes are on the crystal's structure and ground state.", "The ground state's two gaps alone don't show whether spin–orbit coupling has inverted the bands.", "Without spin–orbit coupling, a narrow gap in r²SCAN+rVV10 of a compound of Sb, Te, Hg or Tl can be too wide as well as too narrow."], "caution": "Some of these results are doubtful; see the notes after them.", "structure": {"cell": {"a": 12.039, "b": 4.227, "c": 11.207, "beta": 103.61}, "sites": [["Sb", "4i", 0.1138, 0, 0.3781], ["Sb", "4i", 0.2087, 0, 0.8801], ["O", "4i", 0.2591, 0, 0.0641], ["Te", "4i", 0.351, 0, 0.4078], ["Te", "4i", 0.4268, 0, 0.8213]], "relaxed_in": "r²SCAN+rVV10", "starting_structure": "a guess, made by putting other elements into another crystal's structure, and relaxing or resizing it with learned potentials"}, "values": {"refractive_index_at_long_wavelengths": 3.97, "electronic_permittivity": 15.8, "refractive_index_at_589_nm": 5.05, "refractive_index_at_589_nm_by_polarisation": {"along a": 4.21, "perpendicular to the ab plane": 4.92, "along b": 5.9}, "birefringence_at_long_wavelengths": 0.297, "birefringence_at_589_nm": 1.694, "abbe_number": null, "onset_of_direct_absorption_at_1_per_μm_eV": 0.57, "onset_above_band_gap_eV": 0.16, "onset_of_direct_absorption_at_10_per_μm_eV": 1.79, "direct_absorption_at_589_nm_per_μm": 31, "efficiency_of_an_ideal_solar_cell_0.5_μm_thick_by_direct_absorption_percent": 9.0}, "ground_state": {"method": "r²SCAN+rVV10", "program": "dft", "energy_above_hull_meV_per_atom": 50, "magnetic_order": "none"}, "notes_on_the_results": {"notes": ["Every transition is moved up by 0.20 eV, which makes the least direct gap 0.50 eV, as in HSE06. The band gap in HSE06 is 0.41 eV, and without phonons nothing is absorbed between the two.", "The transition across r²SCAN+rVV10's least direct gap, at a point near k = (1, 0.12, 0), is weak: its Kane energy 2|p|²/m is 0.10 eV, as a mean over polarisations. The first transition at that point whose mean Kane energy is 1 eV or more lies 1.31 eV higher.", "Some polarisation reaches 1 per μm at 0.54 eV, and at 0.78 eV all of them do, a spread of 0.25 eV. The first polarisation lies along b and the last at 37° from a, 90° apart. In between, the strongest absorption falls back to 1.7 per μm, at 0.78 eV.", "Up to 7 eV, the mean ε₂, smoothed by 0.1 eV, has a peak of 28 at 2.9 eV.", "Light of 589 nm lies above the direct gap, so the index there is the real part of a complex one, which we haven't tested and which can change fast with the wavelength. The mean index rises by 0.0506 from 656 to 486 nm, for an Abbe number of 79.9, which doesn't count, since the crystal absorbs at or near those wavelengths.", "Sunlight (AM1.5G) offers 66.9 mA/cm² above the band gap of 0.41 eV, of which a film 500 nm thick on a mirror, with no reflection at its front, absorbs 60.9 by direct transitions. With only the radiative loss of a perfect absorber with that gap, a film's efficiency would be 9.0%.", "Spin–orbit coupling, which is left out, narrows the least direct gap by 0.06 eV, and may move the onsets by as much.", "Spin–orbit coupling may invert these bands, which would make this spectrum's edge false.", "The onsets share the error of HSE06's gap. In our tests on 27 semiconductors to which it gave under 1 eV, HSE06 missed the measured gap by 0.2 eV on average."]}, "run_times": {"this_property": ["HSE06 single point with band energies, 4 runs (10 atoms, 81 k-points): from 24 s (bands at 1 k-point) to 38 s (bands at 9 k-points) on 16 vCPUs (AMD EPYC), summing to 2.1 min.", "r²SCAN+rVV10 single point with independent-particle optics (10 atoms, 120 k-points, 60-point k-mesh for the optics, 118 bands, k·p interpolation between the k-points): 72 s on 4 vCPUs (AMD EPYC).", "r²SCAN+rVV10 single point with independent-particle optics (10 atoms, 120 k-points, 1 k-point for the optics, 14 empty bands): 39 s on 4 vCPUs (AMD EPYC).", "Together these used 42 vCPU-minutes."]}}